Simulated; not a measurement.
{"formula": "BaGdCuTe3", "space_group": "Cmcm", "property": "Mössbauer parameters", "of": {"nucleus": "155Gd"}, "method": {"name": "r²SCAN+rVV10", "program": "dft", "known_error": "In our tests its isomer shifts missed 17 measured ones by 0.02 mm/s on average, of a range of 0.7."}, "notes": ["The parameters are for atoms at rest. Velocities are for the γ ray of 86.5 keV. The coupling is eQVzz, for the ground level's tabulated quadrupole moment Q of +1270 mb (Stone, IAEA, INDC(NDS)-0833, 2021).", "The isomer shift is against a source in SmPd₃, from the density at the nucleus by a straight line that is fitted to the measured shifts of 17 sites. Thirteen of those sites are in closely related silicides, and none is in an oxide. In our tests on three metals, Vzz was 0.4 to 1.6 times the measured one.", "Spin–orbit coupling is left out, which can move the gradients at and beside Gd and Te. In our tests it moved some heavy elements' by next to nothing, and Bi's in Bi₂Se₃ by over half.", "The gradients are those of the magnetic state, whose order, uneven filling of the orbitals or slight distortion can give a site a gradient or an asymmetry that the structure's symmetry forbids.", "The remaining notes are on the crystal's structure and ground state.", "Without spin–orbit coupling, a narrow gap in r²SCAN+rVV10 of a compound of Sb, Te, Hg or Tl can be too wide as well as too narrow.", "With spin–orbit coupling a gap in r²SCAN+rVV10 is usually too narrow, so it needn't be nearer the real one than the gap without.", "r²SCAN+rVV10 can choose the wrong magnetic order, or give one to a crystal that really has none."], "caution": "The crystal's structure or ground state is in some doubt; see the notes after the results.", "structure": {"cell": {"a": 4.427, "b": 14.799, "c": 11.428}, "sites": [["Ba", "4c", 0, 0.2513, 0.25], ["Gd", "4a", 0, 0, 0], ["Cu", "4c", 0, 0.5331, 0.25], ["Te", "4c", 0, 0.9306, 0.25], ["Te", "8f", 0, 0.3618, 0.5633]], "relaxed_in": "r²SCAN+rVV10", "starting_structure": "a calculated one from the Materials Project"}, "values": {"sites": {"Gd": {"isomer_shift_mm_per_s": 0.57, "quadrupole_coupling_mm_per_s": -0.78, "Vzz_1e21_V_per_m2": -1.77, "asymmetry": 0.4, "Vzz_axis": "at 15° to its shortest bond (to Te)"}}}, "ground_state": {"method": "r²SCAN+rVV10", "program": "dft", "energy_above_hull_meV_per_atom": 0, "magnetic_order": "antiferromagnetic", "kind_of_order_is_decided_in_this_method": false}, "notes_on_the_results": {"notes": ["No hyperfine field is given, since in our tests at Eu and Gd its contact part was 3 to 8 times the whole measured field.", "The remaining notes are on the crystal's structure and ground state.", "The magnetic order is undecided, since the lowest states are too close to rank with confidence.", "The gap depends on the order: in r²SCAN+rVV10 and on the same k-points, another state, with a net moment of 7.0 μB per formula unit, has a gap that is 0.20 eV narrower."]}, "run_times": {"this_property": ["r²SCAN+rVV10 single point with electric field gradients (12 atoms, 120 k-points, spin-polarised): 92 s on 16 vCPUs (AMD EPYC)."]}}